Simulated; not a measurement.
{"material": "amorphous Ge₃₀S₅₀Se₂₀", "nominal_atomic_percent": {"Ge": 30.0, "S": 50.0, "Se": 20.0}, "how_its_cells_were_made": "A learned potential (a NEP) cooled 6 melts of about 100 atoms (starting temperature 1200 K) at 0.7 K/ps, under 0.3 GPa, and another, PET-MAD, annealed them. VASP, in r²SCAN+rVV10 without spin, then relaxed each glass's atoms and volume at 0 K. The melts were cooled under a load, which was chosen to bring six trial glasses near their measured densities. So fast a quench leaves more disorder than a real glass has, and the composition may really crystallise or unmix.", "cell": "Number 3 of 6. One cell's values scatter about the glass's.", "atoms_in_the_cell": {"Ge": 30, "S": 50, "Se": 20}, "structure": {"method": "A learned potential's quench, last relaxed in r²SCAN+rVV10 by our DFT code.", "cubic_cell_side_angstrom": 14.236, "positions_angstrom": {"Ge": [[4.8, 4.05, 11.16], [11.9, 3.23, 9.27], [3.43, 11.17, 13.08], [1.23, 13.77, 13.4], [6.39, 9.29, 12.98], [11.04, 11.67, 9.06], [9.92, 1.41, 3.35], [6.05, 0.67, 10.16], [13.16, 10.91, 6.4], [12.91, 3.45, 3.58], [11.24, 10.63, 13.89], [6.25, 7.14, 7.73], [4.39, 12.46, 4.97], [7.68, 9.76, 7.39], [2.07, 4.12, 4.59], [7.58, 11.63, 10.19], [5.12, 4.68, 2.78], [9.91, 4.76, 2.26], [6.21, 3.77, 8.52], [11.46, 10.55, 3.23], [3.29, 13.06, 10.95], [12.48, 6.11, 9.99], [0.22, 2.51, 0.48], [9.67, 12.88, 1.42], [1.74, 11.38, 5.8], [11.52, 0.33, 9.05], [4.47, 1.56, 4.38], [6.73, 13.76, 3.06], [7.25, 6.29, 0.5], [3.01, 5.7, 7.9]], "S": [[14.2, 1.93, 2.63], [10.23, 12.55, 13.52], [2.46, 2.03, 5.21], [4.25, 7.27, 8.82], [9.66, 8.99, 14.0], [5.09, 0.12, 5.96], [11.51, 8.52, 4.19], [12.06, 9.94, 8.09], [6.11, 11.71, 3.77], [5.93, 3.22, 4.28], [6.71, 7.1, 12.67], [7.01, 1.72, 8.41], [2.73, 10.89, 10.96], [9.56, 10.63, 10.41], [4.55, 13.08, 12.81], [6.04, 10.22, 11.0], [7.93, 10.04, 0.19], [14.19, 4.64, 5.03], [10.28, 1.91, 10.01], [1.69, 11.77, 0.09], [11.23, 14.16, 2.31], [9.16, 2.7, 1.74], [6.83, 11.71, 8.12], [0.82, 6.06, 7.94], [3.79, 11.09, 6.62], [12.37, 12.95, 10.32], [12.19, 4.88, 2.06], [4.37, 13.82, 9.18], [6.06, 4.42, 0.79], [12.7, 10.61, 1.37], [10.31, 13.27, 7.69], [1.43, 14.2, 11.2], [12.2, 12.06, 4.73], [0.36, 12.44, 7.21], [6.22, 8.64, 6.1], [7.71, 13.68, 11.05], [5.71, 6.61, 3.7], [12.49, 8.05, 12.56], [7.64, 13.72, 1.04], [13.09, 1.68, 8.19], [4.76, 0.5, 2.44], [6.73, 4.86, 10.39], [3.34, 5.64, 5.7], [11.08, 7.36, 11.21], [4.48, 9.57, 14.17], [9.16, 5.61, 4.04], [12.68, 10.08, 12.23], [13.33, 13.74, 13.94], [12.88, 4.16, 11.03], [9.36, 11.07, 2.68]], "Se": [[9.25, 10.54, 5.94], [6.58, 7.9, 2.12], [2.79, 4.5, 2.37], [1.44, 4.65, 12.03], [9.38, 8.35, 4.77], [8.01, 8.03, 9.01], [11.36, 5.23, 8.1], [2.29, 1.39, 0.19], [12.81, 1.55, 13.28], [6.83, 5.07, 6.72], [0.23, 7.38, 9.62], [0.3, 4.82, 14.06], [3.61, 5.59, 12.43], [8.22, 0.4, 4.69], [2.31, 12.6, 3.85], [0.5, 9.38, 5.53], [3.74, 3.52, 8.94], [11.31, 2.42, 4.99], [5.24, 1.91, 12.05], [9.48, 5.68, 0.1]]}}, "density": {"method": "The volume that VASP's r²SCAN+rVV10 gave after the learned potential's quench.", "known_error": "It was about 4% under the measured density in 32 chalcogenide glasses and films.", "g_per_cm3": 3.09}, "thermal_conductivity": {"method": "Calculated by the harmonic theory of Allen and Feldman, in r²SCAN+rVV10 without spin, by our plane-wave PAW DFT code. That relaxed the cell's atoms again at its volume, to 0.003 eV/Å, and found its force constants by perturbation theory, at 300 eV and Γ. They were interpolated to 4×4×4 wavevectors, with the long-ranged forces of the Born charges. A mode's diffusivity sums its couplings to the others by the heat flux, and we gave that sum's delta function a Gaussian's standard deviation of 0.56 meV, which is four spacings of the lower half of the modes. The modes have Bose–Einstein statistics, and the structure is frozen at every temperature. Anharmonicity, the long free paths of sound waves, any electrons' heat and a film's interfaces are left out.", "known_error": "It usually reads low, and it failed its check on changes. For about 35 chalcogenide glasses and films at room temperature, it gave a median of about 0.75 of the measured value, and 0.6 to 1.15 for eight in ten. Most bulk selenides read about 0.7, as did Ge₂Sb₂Te₅, the best-measured film, while one laboratory's films and two Te-rich glasses mostly read high. It followed the changes among bulk Ge–Ga–Se glasses, but among like tellurides it did worse than assuming none. Other temperatures are unchecked, and many such glasses soften or crystallise below 600 K.", "at_300_k_w_per_m_k": 0.196, "along_x_y_and_z_at_300_k_w_per_m_k": [0.228, 0.204, 0.155], "by_temperature_w_per_m_k": {"100 K": 0.158, "150 K": 0.176, "200 K": 0.186, "250 K": 0.192, "300 K": 0.196, "400 K": 0.199, "500 K": 0.201, "600 K": 0.202}}, "dielectric_response": {"method": "Perturbation theory in r²SCAN+rVV10 by our DFT code, on one shifted k-point, with the ions' part from the harmonic modes at Γ. One soft mode can dominate that part in a cell.", "known_error": "These weren't checked against measurements, and defect levels in a quenched cell's gap can inflate them. In 99 chalcogenide cells the electronic constant was a median 6% above that of a method in VASP, and the static one 9%.", "electronic_dielectric_constant": 4.92, "static_dielectric_constant": 7.16, "mean_born_charges_e": {"Ge": 2.54, "S": -1.25, "Se": -0.68}}, "run_times": ["r²SCAN+rVV10 relaxation, perturbation theory with a field and Allen–Feldman sums in our DFT code (100 atoms): 771 s on 16 vCPUs (AMD EPYC)."]}